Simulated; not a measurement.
{"material": "amorphous SiO₂/largely crystalline HfO₂ with an oxide layer of 75% Sn and 25% Mg", "family": "dipole layers between amorphous silica and largely crystalline hafnia", "design": {"dopant": "Sn", "codopant": "Mg", "share": 25}, "added_cations_1e14_per_cm2": {"Mg": 1.81, "Sn": 5.44}, "method": "Learned potentials made this structure. NEP89 quenched the two films, and PET-MAD relaxed them, and then, with every mass set to 25 u, melted the middle of the stack at 5000 K, held it at 3200 K for 4.5 ps, cooled it to 1400 K in 9 ps and then to 100 K, and relaxed it. r²SCAN at 500 eV (PAW, Γ point, dipole correction) then relaxed it for up to 12 steps, towards 0.12 eV/Å. Atoms tagged 0 stayed where the potentials put them, and those tagged 2 moved as one body. The undoped stacks' and crystalline oxides' values were calculated beforehand in the DFT code, with the same PAW files. A threshold shift is the vacuum step of a blank, which is the same stack with a layer of HfO₂, less this stack's.", "check_against_measurements": "This method missed its check: for six elements, differences between mean shifts were 0.32 V off, where 0.25 was allowed and predicting no change gives 0.44. That supports a large change's direction, and not its size. The other quantities are unchecked. No measured shift was compared for Sn.", "limits": "There is no silicon channel, gate metal or fixed charge, and the layer was put at the interface by hand. The potentials have no explicit long-range electrostatics. PET-MAD's energies favour large dipoles more than r²SCAN's do, so it probably exaggerates differences between layers. The slab's free faces can set its gap. The melt's height is fixed by an assumed volume for each oxide, which the added thickness mostly repeats.", "note": "This is one small glass. Its step scatters from glass to glass by 0.6 to 1.2 V, depending on the layer, so only the mean of many is a prediction. A state's shares are as the DFT code divides it among the atoms, and another division would give other shares.", "zero_of_the_shifts": "The blank only adds HfO₂ to HfO₂, which should shift nothing, yet its vacuum step lies 0.26 ± 0.05 V from that of the stack with no layer, for an unknown cause. So the zero of these shifts is unsure by about that much, and those from the blank were mostly more negative than the measured ones. This layer's mean shift is negative from the blank and positive from the stack with no layer, so the calculation doesn't show which way it moves a threshold.", "threshold_shift_of_all_cells_V": {"mean": -0.098, "standard_error": 0.077, "cells": 116, "mean_from_the_stack_with_no_layer": 0.179}, "r2SCAN": {"vacuum_step_hafnia_less_silica_eV": -1.906, "slab_gap_eV": 3.261, "highest_filled_state_shares": {"O": 0.94, "Si": 0.01, "Hf": 0.01, "Sn": 0.02, "Mg": 0.01}, "lowest_empty_state_shares": {"O": 0.59, "Si": 0.03, "Hf": 0.04, "Sn": 0.32, "Mg": 0.02}, "threshold_shift_V": 0.216, "largest_force_left_eV_per_angstrom": 0.116, "dopants": {"Mg": {"effective_coordination_number": 4.32, "oxygen_bond_angstrom": 2.024, "share_of_its_oxygens_on_Si": 0.11, "share_of_its_oxygens_on_Hf": 0.89}, "Sn": {"effective_coordination_number": 5.04, "oxygen_bond_angstrom": 2.041, "share_of_its_oxygens_on_Si": 0.38, "share_of_its_oxygens_on_Hf": 0.62}}, "Si_O_Si_bridges": 42, "oxygens_on_one_Si": 12, "O_O_bonds": 0}, "structure_from_the_learned_potentials": {"cell_angstrom": [10.5, 10.5, 29.0], "elements": "O O O O O O O O O Si O O Si Si O Si Si Si O O O O O O O Si O O O O O Si O O O O O O O O O O Si Si Si O Si O O O Si O O O Si Si O O Si Si Si O Si O Si Si O O Si O Si Si O Hf O O O O O O O Hf Hf O O O Hf Hf O Hf O O O Hf Hf O Hf O O O Hf O O O O O O Hf O O O O Hf O O Hf O Hf Hf O O O O Hf O Hf O O O O O Hf O Hf Hf O Hf Hf O Hf O Hf O O Sn Sn O O O O O O Sn O O O O O Sn O Sn O Mg Sn O Mg", "tags": "1001000100101011101011011101100011011110001100100000001011101111101100002221211212211121211222111111121212112122211111221221121112222212212221221111111111111111111111", "positions_angstrom": [[3.916, 2.233, 12.718], [7.977, 2.748, 6.925], [0.426, 9.484, 7.507], [0.226, 9.734, 12.408], [2.584, 2.646, 5.797], [4.185, 0.449, 6.258], [9.515, 9.741, 5.32], [1.584, 5.453, 9.927], [2.039, 4.202, 7.824], [7.746, 1.691, 8.12], [2.286, 4.011, 14.262], [6.371, 1.012, 7.664], [2.36, 1.298, 9.594], [0.568, 9.525, 5.881], [7.325, 4.88, 15.283], [5.283, 4.946, 9.734], [1.804, 4.209, 10.979], [9.56, 9.828, 8.295], [6.474, 10.437, 10.226], [1.297, 8.131, 5.383], [6.986, 7.738, 11.966], [3.783, 0.476, 9.888], [8.597, 4.931, 5.683], [9.506, 7.067, 12.394], [7.578, 2.217, 9.628], [5.284, 2.919, 12.119], [0.085, 3.268, 6.295], [1.069, 9.087, 16.345], [5.579, 6.129, 10.753], [8.351, 9.051, 7.539], [9.152, 0.88, 8.125], [5.559, 10.349, 6.916], [5.817, 3.843, 13.361], [2.331, 2.834, 10.201], [2.138, 6.81, 7.559], [1.046, 0.638, 10.315], [9.723, 9.404, 9.85], [6.483, 1.845, 11.969], [3.014, 4.806, 11.908], [9.245, 4.48, 8.267], [2.243, 1.184, 7.95], [7.773, 6.522, 7.634], [8.129, 6.586, 11.733], [10.286, 6.789, 13.778], [9.147, 3.828, 6.759], [1.614, 5.299, 5.5], [7.332, 4.303, 13.765], [8.038, 7.598, 5.298], [1.598, 0.23, 5.548], [6.657, 4.666, 8.894], [1.607, 3.85, 6.305], [4.051, 5.562, 8.817], [10.165, 6.702, 6.663], [6.602, 9.758, 5.777], [7.377, 1.148, 10.835], [1.216, 6.734, 6.224], [9.859, 8.017, 14.793], [4.49, 7.175, 12.911], [5.018, 9.873, 9.717], [2.69, 1.112, 6.38], [5.397, 7.464, 11.62], [10.072, 5.333, 14.457], [10.257, 10.416, 11.033], [4.724, 8.628, 10.706], [2.744, 2.476, 13.809], [8.066, 5.465, 8.815], [5.055, 3.608, 10.662], [8.878, 0.779, 11.374], [8.619, 6.443, 6.262], [5.19, 9.317, 8.148], [2.451, 5.576, 8.572], [8.099, 9.102, 5.928], [5.69, 4.004, 21.885], [4.22, 7.504, 23.272], [2.924, 2.257, 23.647], [1.81, 5.702, 20.055], [5.366, 9.254, 23.698], [0.074, 2.984, 15.722], [1.95, 7.246, 17.996], [8.219, 4.005, 21.695], [6.042, 0.458, 14.416], [6.806, 5.754, 22.176], [1.555, 2.257, 22.172], [9.476, 2.095, 19.663], [7.102, 9.028, 19.957], [4.272, 9.203, 19.471], [1.557, 9.256, 22.17], [2.955, 8.117, 16.311], [0.118, 2.254, 23.699], [3.182, 3.912, 19.56], [1.863, 4.112, 17.962], [2.925, 9.258, 23.645], [2.923, 5.76, 23.646], [4.22, 0.504, 23.275], [0.531, 5.75, 18.446], [8.525, 3.12, 14.004], [8.556, 3.898, 19.603], [7.02, 2.422, 19.974], [7.095, 5.716, 20.052], [9.649, 5.716, 19.944], [0.33, 0.661, 19.401], [2.97, 7.506, 21.688], [4.507, 7.251, 17.865], [5.364, 5.753, 23.698], [1.734, 9.673, 19.971], [8.174, 5.757, 23.651], [1.851, 2.09, 20.049], [8.622, 3.688, 16.247], [0.44, 4.006, 21.886], [6.034, 0.459, 18.454], [0.441, 7.506, 21.885], [0.118, 9.256, 23.698], [9.47, 7.505, 23.278], [1.296, 1.805, 13.427], [3.175, 1.797, 15.233], [8.333, 7.361, 19.56], [0.438, 3.998, 11.831], [5.846, 8.972, 18.002], [4.218, 4.003, 23.276], [8.22, 0.505, 21.693], [9.414, 9.837, 18.765], [8.176, 2.257, 23.652], [8.221, 7.504, 21.693], [1.89, 2.465, 16.76], [4.494, 2.355, 20.017], [6.807, 2.256, 22.178], [3.491, 1.619, 17.87], [9.684, 4.316, 17.846], [9.682, 7.27, 17.933], [2.969, 0.506, 21.689], [5.692, 0.506, 21.886], [9.472, 0.504, 23.276], [0.441, 0.505, 21.882], [1.555, 5.757, 22.172], [5.814, 2.423, 18.337], [5.366, 2.254, 23.702], [6.808, 9.255, 22.175], [3.497, 0.595, 19.632], [5.694, 7.504, 21.884], [9.47, 4.005, 23.279], [8.175, 9.258, 23.65], [3.221, 7.398, 19.553], [2.967, 4.006, 21.691], [0.117, 5.756, 23.7], [0.755, 9.59, 14.285], [3.011, 5.976, 13.503], [7.17, 4.108, 18.001], [4.606, 4.07, 17.972], [9.603, 0.048, 15.338], [4.52, 9.406, 16.528], [8.425, 6.203, 10.192], [4.31, 5.702, 19.888], [5.763, 5.666, 18.412], [7.545, 2.024, 16.66], [7.59, 9.375, 16.7], [2.723, 9.414, 14.535], [3.295, 6.485, 15.374], [7.763, 5.227, 12.537], [9.628, 8.964, 16.84], [7.007, 7.204, 18.017], [0.115, 3.494, 13.728], [1.35, 7.085, 13.458], [7.822, 0.457, 19.635], [7.63, 0.444, 15.409], [0.877, 1.069, 17.602], [4.254, 0.105, 14.982]]}, "structure_after_r2SCAN": {"cell_angstrom": [10.5, 10.5, 29.0], "elements": "O O O O O O O O O Si O O Si Si O Si Si Si O O O O O O O Si O O O O O Si O O O O O O O O O O Si Si Si O Si O O O Si O O O Si Si O O Si Si Si O Si O Si Si O O Si O Si Si O Hf O O O O O O O Hf Hf O O O Hf Hf O Hf O O O Hf Hf O Hf O O O Hf O O O O O O Hf O O O O Hf O O Hf O Hf Hf O O O O Hf O Hf O O O O O Hf O Hf Hf O Hf Hf O Hf O Hf O O Sn Sn O O O O O O Sn O O O O O Sn O Sn O Mg Sn O Mg", "tags": "1001000100101011101011011101100011011110001100100000001011101111101100002221211212211121211222111111121212112122211111221221121112222212212221221111111111111111111111", "positions_angstrom": [[3.982, 2.174, 12.626], [7.977, 2.748, 6.925], [0.426, 9.484, 7.507], [0.318, 9.749, 12.331], [2.584, 2.646, 5.797], [4.185, 0.449, 6.258], [9.515, 9.741, 5.32], [1.635, 5.441, 9.96], [2.039, 4.202, 7.824], [7.746, 1.691, 8.12], [2.374, 3.933, 14.297], [6.371, 1.012, 7.664], [2.379, 1.293, 9.575], [0.568, 9.525, 5.881], [7.349, 5.081, 15.113], [5.283, 4.952, 9.711], [1.88, 4.18, 10.974], [9.56, 9.828, 8.295], [6.478, 10.448, 10.228], [1.297, 8.131, 5.383], [7.004, 7.758, 11.911], [3.794, 0.473, 9.887], [8.597, 4.931, 5.683], [9.449, 7.183, 12.469], [7.596, 2.232, 9.618], [5.323, 2.94, 12.052], [0.085, 3.268, 6.295], [1.399, 9.591, 16.164], [5.574, 6.118, 10.747], [8.351, 9.051, 7.539], [9.152, 0.88, 8.125], [5.559, 10.349, 6.916], [5.817, 3.894, 13.294], [2.381, 2.823, 10.187], [2.138, 6.81, 7.559], [1.038, 0.673, 10.263], [9.727, 9.389, 9.84], [6.545, 1.904, 11.93], [3.077, 4.706, 11.955], [9.245, 4.48, 8.267], [2.243, 1.184, 7.95], [7.773, 6.522, 7.634], [8.167, 6.629, 11.702], [10.414, 6.936, 13.734], [9.147, 3.828, 6.759], [1.614, 5.299, 5.5], [7.34, 4.364, 13.669], [8.038, 7.598, 5.298], [1.598, 0.23, 5.548], [6.657, 4.666, 8.894], [1.607, 3.85, 6.305], [4.051, 5.562, 8.817], [10.165, 6.702, 6.663], [6.602, 9.758, 5.777], [7.407, 1.153, 10.812], [1.216, 6.734, 6.224], [10.297, 8.22, 14.75], [4.576, 7.171, 12.912], [5.026, 9.878, 9.711], [2.69, 1.112, 6.38], [5.429, 7.469, 11.586], [10.109, 5.464, 14.459], [10.278, 10.42, 10.986], [4.73, 8.632, 10.7], [2.863, 2.426, 13.76], [8.066, 5.465, 8.815], [5.054, 3.598, 10.601], [8.9, 0.772, 11.358], [8.619, 6.443, 6.262], [5.19, 9.317, 8.148], [2.451, 5.576, 8.572], [8.099, 9.102, 5.928], [6.161, 4.409, 21.674], [4.691, 7.91, 23.061], [3.395, 2.662, 23.436], [2.226, 6.104, 19.843], [5.838, 9.659, 23.486], [0.182, 3.165, 15.656], [2.264, 7.716, 17.826], [8.69, 4.411, 21.484], [6.337, 0.751, 14.292], [7.277, 6.159, 21.964], [2.027, 2.662, 21.961], [10.059, 2.654, 19.534], [7.52, 9.45, 19.758], [4.671, 9.518, 19.295], [2.028, 9.661, 21.959], [3.183, 8.41, 16.078], [0.589, 2.659, 23.488], [3.575, 4.253, 19.323], [2.201, 4.537, 17.757], [3.396, 9.664, 23.434], [3.394, 6.165, 23.435], [4.691, 0.909, 23.064], [0.914, 6.186, 18.258], [8.561, 3.193, 13.97], [9.004, 4.319, 19.41], [7.512, 2.754, 19.718], [7.501, 6.124, 19.847], [10.063, 6.144, 19.766], [0.766, 1.094, 19.243], [3.441, 7.911, 21.476], [4.83, 7.583, 17.613], [5.836, 6.158, 23.486], [2.17, 10.1, 19.77], [8.645, 6.162, 23.44], [2.331, 2.493, 19.866], [8.858, 4.158, 16.107], [0.911, 4.412, 21.674], [6.13, 0.838, 18.335], [0.912, 7.912, 21.673], [0.589, 9.661, 23.486], [9.942, 7.911, 23.066], [1.405, 1.697, 13.478], [3.415, 1.817, 15.149], [8.697, 7.772, 19.364], [0.509, 3.911, 11.826], [6.128, 9.347, 17.756], [4.69, 4.408, 23.064], [8.691, 0.911, 21.482], [9.799, 10.363, 18.556], [8.647, 2.663, 23.441], [8.692, 7.91, 21.482], [2.254, 2.869, 16.58], [4.959, 2.781, 19.862], [7.278, 2.661, 21.966], [3.844, 2.216, 17.745], [10.013, 4.849, 17.598], [10.039, 7.749, 17.789], [3.441, 0.911, 21.478], [6.163, 0.911, 21.674], [9.944, 0.909, 23.065], [0.912, 0.911, 21.67], [2.026, 6.162, 21.96], [6.207, 2.825, 18.136], [5.838, 2.66, 23.491], [7.279, 9.66, 21.964], [4.011, 1.003, 19.433], [6.165, 7.91, 21.673], [9.941, 4.41, 23.068], [8.646, 9.663, 23.439], [3.609, 7.762, 19.344], [3.438, 4.411, 21.48], [0.588, 6.161, 23.489], [1.033, 10.043, 14.123], [3.086, 6.002, 13.458], [7.556, 4.53, 17.831], [5.012, 4.469, 17.753], [9.838, 0.359, 15.108], [4.77, 9.688, 16.293], [8.474, 6.248, 10.161], [4.721, 6.079, 19.689], [6.138, 6.063, 18.215], [7.822, 2.402, 16.591], [7.898, 9.867, 16.601], [2.98, 9.533, 14.246], [3.225, 6.626, 15.306], [7.814, 5.205, 12.402], [9.953, 9.41, 16.677], [7.339, 7.617, 17.822], [0.193, 3.573, 13.716], [1.399, 6.896, 13.118], [8.191, 0.816, 19.421], [7.93, 0.91, 15.249], [1.283, 1.485, 17.441], [4.558, 0.25, 14.679]]}, "run_times": ["melt and quench of 2 cells with the learned potential PET-MAD, 64 runs (166 atoms): 2,126 to 6,181 s each on 4 vCPUs (AMD EPYC, Intel Xeon).", "r²SCAN relaxation, 127 runs (166 atoms): 137 to 1,280 s each on 16 vCPUs (AMD EPYC, Intel Xeon).", "HSE06 single point, 4 runs (166 atoms): 487 to 764 s each on 16 vCPUs (AMD EPYC, Intel Xeon)."]}